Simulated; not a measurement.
{"formula": "GaTaO4", "space_group": "Pnc2", "property": "second-order optical susceptibility", "method": {"name": "r²SCAN perturbation theory to third order, for the electrons at low frequency with the ions held", "program": "The DFT code for the response for the crystal's structure, with our own scripts for the figures over directions", "known_error": "In our tests on 17 crystals with gaps over 1.5 eV in r²SCAN, a main entry was typically 15% from the one measured with infrared light and at worst 3 times it, in NaNO₂, and small entries were far rougher."}, "notes": ["The response has local fields but no excitons, and keeps r²SCAN's own gap, which is about 4.0 eV on its k-mesh, though a mesh can miss the band edges.", "d is half of χ⁽²⁾, in Voigt's notation with x, y and z along a, b and c. Symmetry, and Kleinman's at low frequency, gives the entries that aren't listed, and all change sign in the inverted crystal.", "A powder's d is Kurtz and Perry's root mean square over orientations, which ignores phase matching. The largest d is a size, without its sign.", "The values leave out spin–orbit coupling.", "The remaining notes are on the crystal's structure and ground state.", "In a wide-gap oxide of Ti, V, Nb, Ta, Mo or W, the gap in r²SCAN is typically 0 to 15% below the measured edge of absorption, by our tests."], "caution": "The crystal's structure or ground state is in some doubt; see the notes after the results.", "values": {"powder_d_pm_per_V": 1.07, "largest_d_with_pump_and_harmonic_polarised_alike_pm_per_V": 2.31, "light_polarised_for_that_d": "along c", "d_pm_per_V": {"d33": -2.31, "d31": -0.33, "d32": -0.12}, "refractive_indices_for_light_polarised": {"along a": 2.181, "along b": 2.217, "along c": 2.12}, "miller_ratio_pm_per_V": 0.021}, "structure": {"cell": {"a": 4.935, "b": 4.637, "c": 5.575}, "sites": [["Ga", "2a", 0, 0, 0], ["Ta", "2b", 0.5, 0, 0.3548], ["O", "4c", 0.1776, 0.2294, 0.2796], ["O", "4c", 0.3289, 0.7246, 0.5561]], "relaxed_in": "r²SCAN", "starting_structure": "a calculated one from the Materials Project"}, "ground_state": {"method": "r²SCAN", "program": "dft", "energy_above_hull_meV_per_atom": 27, "magnetic_order": "none"}, "notes_on_the_results": {"notes": ["Miller's ratio is the powder's d over the cube of the mean linear susceptibility. The run bounds its own numerical error at 0.03 pm/V in an entry of d, which leaves out the errors of the cutoff and the PAW data.", "The structure was relaxed with older ones.", "The remaining notes are on the crystal's structure and ground state.", "The crystal lies 27 meV per atom above another structure of this formula, one built by analogy with a form of InTaO₄, in space group P2/c."]}, "run_times": {"this_property": ["r²SCAN DFPT Raman tensors and χ⁽²⁾ with their ground state (12 atoms, 48 k-points, further k-points of its own for the field's response): 63 s on 16 vCPUs (Intel Xeon)."]}}